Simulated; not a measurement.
{"formula": "Ga2AsP", "space_group": "P-4m2", "property": "Seebeck coefficient against doping and temperature", "of": {"carriers": "electrons"}, "method": {"name": "Boltzmann equation at a constant relaxation time, on HSE06's bands with spin–orbit coupling, as our own script fitted them to its levels and r²SCAN's", "program": "The DFT code and BoltzTraP2 26.3.1"}, "notes": ["Each mass is that of one parabolic band with as many electrons and the same conductivity or Seebeck coefficient.", "The values without an axis are for grains of all orientations side by side.", "While one sign of carrier conducts, the coefficient depends on how the relaxation time changes with energy, and not on its length. The second set of values has scattering in proportion to the density of states, which in doped crystals missed measurements by more, nearly always falling short, and sometimes had the wrong sign.", "Doping only moves the Fermi level in the static crystal's bands, which is crude at 10²¹ per cm³. Phonon drag and polarons are left out, and whether the crystal can be so doped or so heated isn't calculated.", "The remaining notes are on the crystal's structure and ground state.", "The gap in r²SCAN is typically 20 to 30% too narrow, by our tests."], "caution": "Some of these results are doubtful; see the notes after them.", "structure": {"cell": {"a": 3.929, "c": 5.559}, "sites": [["Ga", "2g", 0, 0.5, 0.2585], ["As", "1a", 0, 0, 0], ["P", "1c", 0.5, 0.5, 0.5]], "relaxed_in": "r²SCAN", "starting_structure": "an ordered model of a disordered alloy, made by putting other elements into a structure from the Materials Project or the Crystallography Open Database and relaxing it with the learned potential PET-OMat"}, "values": {"net_doping_per_cm3": [1e+18, 1e+19, 1e+20, 1e+21], "seebeck_coefficient_microvolt_per_K": {"300 K": [-378, -198, -110, -46], "600 K": [-543, -354, -207, -91], "900 K": [-650, -455, -276, -130]}, "seebeck_coefficient_with_scattering_by_density_of_states_microvolt_per_K": {"300 K": [-307, -127, -20, -22], "600 K": [-413, -222, -79, -43], "900 K": [-496, -302, -139, -64]}, "seebeck_coefficient_by_axis_microvolt_per_K": {"a": {"300 K": [-382, -205, -124, -48], "600 K": [-563, -374, -222, -93], "900 K": [-667, -471, -288, -133]}, "c": {"300 K": [-372, -191, -90, -44], "600 K": [-517, -327, -182, -87], "900 K": [-623, -428, -255, -125]}}, "conductivity_over_relaxation_time_1e18_per_ohm_m_s": {"300 K": [0.079, 0.77, 7.2, 81], "600 K": [0.076, 0.76, 7.5, 80], "900 K": [0.077, 0.77, 7.7, 79]}, "conductivity_over_relaxation_time_by_axis_1e18_per_ohm_m_s": {"a": {"300 K": [0.061, 0.6, 6.3, 83], "600 K": [0.065, 0.65, 7.0, 82], "900 K": [0.071, 0.72, 7.4, 81]}, "c": {"300 K": [0.12, 1.1, 9.1, 77], "600 K": [0.099, 0.97, 8.7, 76], "900 K": [0.087, 0.87, 8.2, 74]}}, "undoped_seebeck_coefficient_microvolt_per_K": {"900 K": -174}, "undoped_seebeck_coefficient_with_scattering_by_density_of_states_microvolt_per_K": {"900 K": -340}, "undoped_seebeck_coefficient_by_axis_microvolt_per_K": {"a": {"900 K": -124}, "c": {"900 K": -265}}, "undoped_conductivity_over_relaxation_time_1e18_per_ohm_m_s": {"900 K": 8.1e-05}, "undoped_conductivity_over_relaxation_time_by_axis_1e18_per_ohm_m_s": {"a": {"900 K": 7.8e-05}, "c": {"900 K": 8.6e-05}}, "undoped_carriers_of_each_sign_per_cm3": {"900 K": 600000000000000.0}, "fermi_level_above_the_conduction_band_bottom_eV": {"300 K": [-0.04, 0.03, 0.16, 0.39], "600 K": [-0.16, -0.03, 0.12, 0.37], "900 K": [-0.31, -0.13, 0.07, 0.35]}, "conductivity_mass_in_electron_masses": {"300 K": [0.36, 0.36, 0.39, 0.35], "600 K": [0.37, 0.37, 0.37, 0.35], "900 K": [0.37, 0.37, 0.37, 0.36]}, "seebeck_mass_in_electron_masses": {"300 K": [0.41, 0.44, 0.87, 1.6], "600 K": [0.74, 0.78, 1.1, 1.6], "900 K": [1.1, 1.1, 1.3, 1.7]}, "highest_power_factor_over_relaxation_time_1e10_W_per_m_K2_s": {"300 K": 19, "600 K": 66, "900 K": 130}, "doping_at_that_power_factor_per_cm3": {"300 K": 4e+20, "600 K": 1e+21, "900 K": 1e+21}, "seebeck_coefficient_at_that_power_factor_microvolt_per_K": {"300 K": -74, "600 K": -91, "900 K": -130}, "with_a_coefficient_of_at_least_100_microvolt_per_K": {"highest_power_factor_over_relaxation_time_1e10_W_per_m_K2_s": {"300 K": 16, "600 K": 65}, "doping_at_that_power_factor_per_cm3": {"300 K": 2e+20, "600 K": 8e+20}, "seebeck_coefficient_at_that_power_factor_microvolt_per_K": {"300 K": -100, "600 K": -101}}, "gap_of_these_bands_eV": 1.81}, "ground_state": {"method": "r²SCAN", "program": "dft", "energy_above_hull_meV_per_atom": 8, "magnetic_order": "none"}, "notes_on_the_results": {"notes": ["The bands are r²SCAN's, corrected by a fit to HSE06's own levels at 63 k-points. Near the edges the fit misses a point that is left out of it by about 4 meV, on average.", "The bands have a gap of 1.81 eV, against a gap of 1.47 eV in r²SCAN with spin–orbit coupling.", "Within 0.3 eV of their bottom, the conduction bands have minima at M (one valley), at Γ (one valley, 0.07 eV higher) and at R (2 valleys, shared by 2 bands, 0.18 eV higher). Valleys with a barrier of under 15 meV between them count as one. Where two bands cross, the interpolation can make the crossing look like a valley.", "The sums count the calculated bands' states within 1.2 eV of the band edges, with BoltzTraP2's limit on the Fermi function's argument (fd._FD_XMAX) set to 60. For the second set, our script finds the mean squared velocity at each energy in bins of 0.005 meV, on up to eight randomly shifted k-meshes.", "BoltzTraP2 interpolated the bands from 363 k-points that symmetry leaves distinct, and misses further points near the edges by about 1 meV. As a check, the sums were repeated with those further points in the interpolation, with other random shifts. That changes the given tables of Seebeck coefficients and conductivities by 1% or less, with a coefficient's size taken as at least 86 μV/K and at most 500.", "The undoped values hang on the gap, and the coefficient above all on the assumption that electrons and holes have the same relaxation time. At 900 K they hold only for a perfect crystal, since a real one's defects can outnumber so few carriers. At 300 and 600 K so few carriers cross the gap that they aren't given.", "The highest power factor is sought among the dopings of 10¹⁷ to 10²¹ per cm³ that give the coefficient the carriers' own sign, and leave the Fermi level within 0.5 eV of the gap. At 600 and 900 K it is still rising at one of those limits. At 300 and 600 K its coefficient is under 100 μV/K in size, so the carriers' own conduction of heat would leave a poor thermoelectric."], "on_the_method": {"known_error": "In our only tests with gaps over 1 eV in r²SCAN, on three oxides and TiCoSb, whose gaps reach 2.2 eV, it fell short of all 14 measured coefficients, typically by a third."}}, "run_times": {"this_property": ["r²SCAN+SOC single point with band energies, 3 runs (4 atoms, 96 k-points): from 11 s (bands at 15 k-points) to 18 s (bands at 60 k-points) on 4 vCPUs, summing to 41 s.", "r²SCAN+SOC single point with band energies, 2 runs (4 atoms, 96 k-points): 11 s (bands at 162 k-points) and 17 s (bands at 203 k-points) on 16 vCPUs (AMD EPYC).", "Gaussian-process model of a hybrid's correction to the bands, 3 runs: 1 to 2 s each on 4 vCPUs (AMD EPYC), summing to 5 s.", "HSE06+SOC single point with band energies, 2 runs (4 atoms, 64 k-points, light settings): 38 s (bands at 20 k-points) and 54 s (bands at 28 k-points) on 16 vCPUs (AMD EPYC).", "BoltzTraP2, band interpolation and Boltzmann transport, 2 runs (4 atoms, 14 bands): 34 s (399 irreducible k-points) and 36 s (363 irreducible k-points) on 4 vCPUs (AMD EPYC).", "BoltzTraP2, band interpolation and search for valleys (4 atoms, 14 bands, 363 irreducible k-points): 25 s on 4 vCPUs (AMD EPYC).", "Together these used 41 vCPU-minutes."]}}